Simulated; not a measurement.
{"formula": "Pd7Bi2SbAs2", "space_group": "I4/mmm", "property": "Mössbauer parameters", "of": {"nucleus": "121Sb"}, "method": {"name": "r²SCAN", "program": "dft", "known_error": "In our tests its isomer shifts missed 16 measured ones by 0.5 mm/s on average, and its quadrupole couplings missed 83 measured ones of various elements, three of them Sb's, by 10% in the median."}, "notes": ["The parameters are for atoms at rest. Velocities are for the γ ray of 37.13 keV. The coupling is eQVzz, for the ground level's tabulated quadrupole moment Q of −543 mb (Stone, IAEA, INDC(NDS)-0833, 2021).", "The isomer shift is against InSb, from the density at the nucleus by a straight line that is fitted to the measured shifts of 16 sites. In our tests that line put InSb itself at +0.47 mm/s, and not at zero. How well it ranks similar crystals hasn't been tested.", "Spin–orbit coupling is left out, which can move the gradients at and beside Bi and Sb. In our tests it moved some heavy elements' by next to nothing, and Bi's in Bi₂Se₃ by over half."], "caution": "The crystal's structure or ground state is in some doubt; see the notes after the results.", "structure": {"cell": {"a": 3.98, "c": 30.326}, "sites": [["Pd", "2a", 0, 0, 0], ["Pd", "4e", 0, 0, 0.196], ["Pd", "8g", 0, 0.5, 0.0685], ["Bi", "4e", 0, 0, 0.2881], ["Sb", "2b", 0, 0, 0.5], ["As", "4e", 0, 0, 0.1161]], "relaxed_in": "r²SCAN", "starting_structure": "a calculated one from the Alexandria database"}, "values": {"sites": {"Sb": {"isomer_shift_mm_per_s": 0.47, "quadrupole_coupling_mm_per_s": -4.94, "Vzz_1e21_V_per_m2": 11.3, "asymmetry": 0.01, "Vzz_axis": "along c"}}}, "ground_state": {"method": "r²SCAN", "program": "dft", "energy_above_hull_meV_per_atom": 45, "magnetic_order": "none"}, "notes_on_the_results": {"notes": ["By Löwdin's projections, Sb's valence shell holds 1.63 s and 3.29 p electrons, of which the p orbital along the axis of Vzz holds 1.05 electrons, and the two across it 1.12 each on average. These counts move charge from anions to cations, so they compare only between sites with like neighbours, and to about 0.03 electron. In our tests an imbalance of under 0.2 electron followed the gradient poorly. In a few test crystals an s electron was worth about −19 mm/s of shift, and a p electron +1.", "The remaining notes are on the crystal's structure and ground state.", "The crystal's relaxation moved far from the starting structure.", "The crystal's relaxation began in space group C2/m with 12 atoms in the primitive cell, and ended within 0.03 Å of the higher symmetry of space group I4/mmm."]}, "run_times": {"this_property": ["r²SCAN single point with electric field gradients, 2 runs (12 atoms): 25 s (405 k-points) and 37 s (864 k-points) on 16 vCPUs (Intel Xeon).", "r²SCAN single point (12 atoms, 405 k-points): 45 s on 16 vCPUs (Intel Xeon).", "Together these used 29 vCPU-minutes."]}}